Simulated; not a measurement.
{"formula": "AuSbOSe", "space_group": "P2_1", "property": "orbital make-up of the electronic states", "method": {"name": "r²SCAN, with Löwdin's projections of the states", "program": "our DFT code", "known_error": "In our tests on 61 crystals, our DFT code and VASP agreed within 0.05 eV on a centre and 1 point on a share nine times in ten, but another choice of orbitals often changes a share by 10 to 60% of itself, and typically moves a centre by 0.1 eV, or by 0.3 for an early metal's d and 0.7 for a metal's p."}, "notes": ["Our DFT code projects the states on free atoms' orbitals, made orthogonal by Löwdin's method, and our own script averages over energy, so counts and shares are approximate.", "A shell's centre is the mean energy of the middle 80% of its filled states, over all its element's atoms, and its marks are the means around their 10% and 90% points. Its count includes its share of the bonds, so a formally empty shell has one too.", "What a shell has below the lowest energy that is counted, as in the 2s bands of N, O and F, is left out, so its count can be short.", "Energies are from the valence-band top, and states are counted down to −12 eV, or −17 for Sb 5s. A shell may have gaps between its marks, so its centre is a mean and needn't be a level. Weight in a distant band can pull a mark far out, and the centre too.", "The shares of the highest filled and the lowest empty state are means over any states that are degenerate with them. Those within 0.3 eV can differ, since a flatter band nearby can outweigh that state.", "The rest of the states lies in shells that aren't named, such as most elements' outer s, or in no orbital, as between the atoms. Most metals' empty p shells aren't projected on, so their neighbours' counts and shares take in part of that weight.", "These states are calculated without spin–orbit coupling, which would split Au 5d, Sb 5p and Se 4p.", "The remaining notes are on the crystal's structure and ground state.", "In our tests on compounds of Rh, Ir, Pd, Pt or Au with oxygen or a halogen, the gap in r²SCAN was typically 30 to 50% narrower than HSE06's, which may itself be too wide."], "caution": "The crystal's structure or ground state is in some doubt; see the notes after the results.", "structure": {"cell": {"a": 6.446, "b": 5.356, "c": 12.142, "beta": 101.49}, "sites": [["Au", "2a", 0.1496, 0, 0.4933], ["Au", "2a", 0.3845, 0.795, 0.3032], ["Sb", "2a", 0.1013, 1.1035, 0.8211], ["Sb", "2a", 0.4625, 1.0793, 0.0779], ["O", "2a", 0.3275, 0.8419, 0.9528], ["O", "2a", 0.3009, 0.3205, 0.932], ["Se", "2a", -0.0539, 0.5328, 0.7095], ["Se", "2a", 0.3511, 0.9709, 0.6841]], "relaxed_in": "r²SCAN", "starting_structure": "a calculated one from the Open Quantum Materials Database"}, "values": {"filled_shells": {"Au 5d": {"electrons_per_atom": 9.6, "centre_eV": -2.91, "lower_mark_eV": -4.6, "upper_mark_eV": -1.5}, "Sb 5s": {"electrons_per_atom": 1.7, "centre_eV": -7.6, "lower_mark_eV": -10.8, "upper_mark_eV": -1.4}, "Sb 5p": {"electrons_per_atom": 1.8, "centre_eV": -4.0, "lower_mark_eV": -6.4, "upper_mark_eV": -1.1}, "O 2p": {"electrons_per_atom": 5.0, "centre_eV": -4.35, "lower_mark_eV": -8.2, "upper_mark_eV": -2.1}, "Se 4p": {"electrons_per_atom": 4.5, "centre_eV": -2.83, "lower_mark_eV": -5.7, "upper_mark_eV": -0.7}}, "shares_within_0.3_eV_of_the_valence_band_top_percent": {"Se 4p": 34, "Au 5d": 31, "O 2p": 6, "Sb 5s": 5, "Sb 5p": 4, "the rest": 20}, "shares_within_0.3_eV_of_the_conduction_band_bottom_percent": {"Sb 5p": 57, "Se 4p": 11, "O 2p": 3, "Au 5d": 2, "Sb 5s": 2, "the rest": 25}, "shares_of_the_highest_filled_state_percent": {"Se 4p": 31, "Au 5d": 26, "O 2p": 10, "Sb 5s": 9, "Sb 5p": 6, "the rest": 18}, "shares_of_the_lowest_empty_state_percent": {"Sb 5p": 63, "Se 4p": 12, "Au 5d": 3, "Sb 5s": 2, "O 2p": 1, "the rest": 20}}, "ground_state": {"method": "r²SCAN", "program": "our DFT code", "energy_above_hull_meV_per_atom": 104, "magnetic_order": "none"}, "notes_on_the_results": {"notes": ["The remaining notes are on the crystal's structure and ground state.", "The crystal's relaxation moved far from the starting structure."]}, "run_times": {"this_property": ["Our DFT code, r²SCAN single point with density of states (16 atoms, 60 k-points, 495-point k-mesh for the density of states): 87 s on 16 vCPUs (AMD EPYC)."]}}